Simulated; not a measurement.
{"formula": "CsLu7Se11", "space_group": "Cmce", "property": "relaxed structure and ground state", "method": {"name": "AM05", "program": "VASP 6.6.1", "in_general": "The crystal is relaxed with density functional theory in VASP, a plane-wave PAW code, using AM05, a GGA functional, with spin. DFT starts from a learned potential's guess (PET-MAD or PET-OMat) where that lies near the starting structure, and from the starting structure too where the guess goes far. A few collinear magnetic orders are tried wherever a moment survives, and the relaxation keeps the starting symmetry unless such an order lowers it. All this is at 0 K, for perfectly ordered crystals, without zero-point energy, spin–orbit coupling, a Hubbard U or long-range dispersion forces. VASP gives the energies, forces and stresses, and our own optimiser moves the atoms and the cell, with the stress corrected for the finite cutoff."}, "structure": {"cell": {"a": 15.898, "b": 13.808, "c": 19.483}, "sites": [["Cs", "8f", 0, 0.0844, 0.0997], ["Lu", "8c", 0.25, 0.25, 0], ["Lu", "8d", 0.3757, 0, 0], ["Lu", "8f", 0, 0.0941, 0.6744], ["Lu", "16g", 0.1269, 0.1737, 0.3288], ["Lu", "16g", 0.2475, 0.0823, 0.8403], ["Se", "8e", 0.25, 0.2593, 0.25], ["Se", "8f", 0, 0.076, 0.4107], ["Se", "8f", 0, 0.2397, 0.248], ["Se", "16g", 0.1241, 0.1639, 0.5818], ["Se", "16g", 0.1283, 0.1707, 0.9168], ["Se", "16g", 0.129, 0.002, 0.7464], ["Se", "16g", 0.2456, 0.0852, 0.4175]], "relaxed_in": "AM05", "starting_structure": "a measured one from the Crystallography Open Database", "before_relaxation": {"space_group": "Cmce", "cell": {"a": 15.849, "b": 13.858, "c": 19.509}, "sites": [["Cs", "8f", 0, 0.0869, 0.0931], ["Lu", "8c", 0.25, 0.25, 0], ["Lu", "8d", 0.3752, 0, 0], ["Lu", "8f", 0, 0.0953, 0.6754], ["Lu", "16g", 0.1266, 0.1742, 0.3281], ["Lu", "16g", 0.2456, 0.0816, 0.8405], ["Se", "8e", 0.25, 0.2606, 0.25], ["Se", "8f", 0, 0.0756, 0.4104], ["Se", "8f", 0, 0.237, 0.2459], ["Se", "16g", 0.1244, 0.1634, 0.5818], ["Se", "16g", 0.1264, 0.1703, 0.9175], ["Se", "16g", 0.1288, 0.0015, 0.7468], ["Se", "16g", 0.2468, 0.0861, 0.417]]}}, "values": {"volume_Å3_per_atom": 28.14, "density_g_per_cm3": 6.92, "formation_energy_eV_per_atom": -1.768, "band_gap_eV": 1.38, "least_direct_gap_eV": 1.5, "magnetic_order": "none"}, "measured": ["Measured at an unlisted temperature: a = 15.849 Å, b = 13.858 Å and c = 19.509 Å (Lin et al., Inorganic Chemistry, 2012; COD 4328907). The relaxed volume is 0.2% smaller. In the measured cell, the relaxed fractional coordinates put every atom within 0.14 Å of its measured place. One Cs atom's nearest Cs in the measured crystal lies at 4.36 Å, and in the relaxed one those two lie 4.53 Å apart. Either the calculation or the measurement may be at fault, since published coordinates are often much less sure than the cell."], "notes_on_the_results": {"notes": ["Relaxed CsLu₇Se₁₁: space group Cmce, 76 atoms in the primitive cell, 28.14 Å³ per atom, 6.92 g/cm³", "Neighbours: Cs has 11 Se at 3.60 to 4.28 Å. Lu1, Lu2, Lu3 and Lu4 have 6 Se at 2.71 to 2.91 Å [LuSe₆ octahedron, angles 84 to 97°]. Lu5 has 6 Se at 2.70 to 2.85 Å and 1 Lu at 3.52 Å [LuSe₆ octahedron, angles 85 to 96°]. Se1 has 4 Lu (2 at 2.75 and 2 at 2.81 Å). Se2 has 5 Lu (2 at 2.83, 1 at 2.87 and 2 at 2.91 Å). Se3 has 3 Lu (1 at 2.71 and 2 at 2.72 Å) and 1 Cs at 3.60 Å. Se4 and Se6 have 4 Lu at 2.77 to 2.85 Å and 1 Cs at 3.82 to 4.01 Å. Se5 has 3 Lu (1 at 2.70 and 2 at 2.75 Å) and 2 Cs at 4.08 and 4.28 Å. Se7 has 4 Lu at 2.76 to 2.84 Å and 1 Cs at 4.06 Å.", "Formation energy: −1.768 eV per atom, from bcc Cs (space group Im-3m), hcp Lu (space group P6_3/mmc) and trigonal Se (space group P3_121).", "Magnetism: no moments survive from a start with parallel spins.", "Band gap (AM05): 1.38 eV, indirect, from Γ to the zone-boundary point k = (1, 0, 0). The least direct gap is 1.50 eV, at the zone-boundary point k = (1, 0, 0). Here k is in the reciprocal axes of the conventional cell."]}, "run_times": {"this_calculation": ["The learned potential PET-MAD, first guess at the structure, which DFT may not use (76 atoms): 16 s on 4 vCPUs (AMD EPYC).", "VASP, AM05 single point, 2 runs (76 atoms): 33 min (4 k-points, spin-polarised, light settings) and 40 min (16 k-points) on 32 vCPUs (AMD EPYC).", "The learned potential PET-OMat, finite-difference Hessian to precondition DFT's relaxation (76 atoms): 23 s on 4 vCPUs (AMD EPYC).", "VASP, AM05 relaxation (76 atoms, 4 k-points, 10 steps): 6.0 h on 32 vCPUs (Intel Xeon).", "VASP, AM05 single point with band energies (76 atoms, 8 k-points, bands at 20 k-points): 1.9 h on 32 vCPUs (Intel Xeon).", "Together these used 294 vCPU-hours."]}}